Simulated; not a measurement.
{"formula": "TeO2", "space_group": "P2_12_12_1", "property": "vacancy", "of": {"defect": "Te vacancy", "charge": 0}, "method": {"name": "r²SCAN supercell, relaxed in a fixed cell", "program": "dft", "known_error": "In 25 pure metals the vacancy's energy was 0.3 eV from the measured one on average and up to 1.1 eV off, and five vacancies other than O's in compounds with a gap were 0.2 to 1.1 eV too low; no alloy or metallic compound was checked, and of magnetic compounds only two oxides, whose O vacancies were 0.3 and 0.9 eV too high."}, "notes": ["Those differ slightly, which adds to the error of any difference between the runs, and can by itself fail a check.", "Only the neutral defect was calculated, though in a crystal with a gap a charged one may cost less.", "The values leave out spin–orbit coupling.", "The remaining notes are on the crystal's structure and ground state.", "The gap in r²SCAN is typically 20 to 30% too narrow, by our tests.", "With spin–orbit coupling a gap in r²SCAN is usually too narrow, so it needn't be nearer the real one than the gap without."], "structure": {"cell": {"a": 4.433, "b": 4.882, "c": 8.785}, "sites": [["Te", "4a", 0.1184, 0.0321, 0.3975], ["O", "4a", 0.1712, 0.2464, 0.2246], ["O", "4a", 0.2252, 0.3572, 0.5397]], "relaxed_in": "r²SCAN", "starting_structure": "a measured one from the Crystallography Open Database"}, "values": {"formation_energy_with_its_atom_put_in_its_element_eV": null, "element_as": null, "change_of_net_moment_muB": null}, "ground_state": {"method": "r²SCAN", "program": "dft", "energy_above_hull_meV_per_atom": 0, "magnetic_order": "none"}, "notes_on_the_results": {"notes": ["Its energy isn't settled. Of the 23 atoms over 5.0 Å away, it moves 1 by more than the 0.5 Å that is allowed. The largest such move is O's 0.59 Å, so the supercell may be too small for it, or the crystal unstable. In a supercell of 60 atoms that repeats every 10.1 Å, the calculation gave 4.98 eV for the vacancy, against trigonal Te (space group P3_121). The cell's net moment changed by 2.00 μB. A lone vacancy's energy in this crystal may be very different, so nothing here counts as a value. A learned potential (PET-OMat) gave DFT its first guess. Six further starting structures for DFT had a new bond or two between the vacancy's anions. Those gave no clearly lower form."]}, "run_times": {"this_property": ["The learned potential PET-OMat, relaxations of a supercell with a vacancy (59 atoms, 1 defect position): 1.8 min on 16 vCPUs (AMD EPYC).", "r²SCAN relaxation in a fixed cell, 12 runs (8 k-points): from 49 s (59 atoms, 12 steps) to 2.1 min (59 atoms, 29 steps) on 16 vCPUs (AMD EPYC), summing to 17 min.", "r²SCAN relaxation in a fixed cell (59 atoms, 8 k-points, 20 steps): 2.8 min on 4 vCPUs (Intel Xeon 6975P-C).", "r²SCAN single point, 14 runs (59 atoms, spin-polarised): from 24 s (8 k-points) to 1.7 min (3×3×3 k-mesh) on 16 vCPUs (AMD EPYC), summing to 8.4 min.", "r²SCAN single point, 5 runs: from 9 s (12 atoms, 40 k-points) to 3.1 min (59 atoms, 8 k-points, spin-polarised) on 4 vCPUs, summing to 6.5 min.", "r²SCAN single point, 3 runs (59 atoms, 8 k-points, spin-polarised): 72 s to 1.8 min each on 16 vCPUs (AMD EPYC), summing to 4.4 min.", "Together these used 9.0 vCPU-hours.", "Its runs, timed or not, include those on the perfect crystal, but not any shared ones behind its element's energy."]}}